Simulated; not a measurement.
{"formula": "ScWMo2", "space_group": "Imm2", "property": "relaxed structure and formation energy", "method": {"name": "r²SCAN", "program": "dft", "known_error": "On alloys and other crystals with few anions or none in our tests, it missed measured formation enthalpies by 0.05 eV per atom and volumes by 1.5% on average. Its competing phases and elements may have used any of our builds. Put on one zero, their energies agreed within 0.13 meV per atom in nine of ten, but about one magnetic run in fifty ended in another state."}, "notes": ["A learned potential took the relaxation's first steps, and DFT finished it. No distortion of lower symmetry was looked for, except any that an order of spins or orbitals brings, so the crystal may be unstable against one.", "The values with spin–orbit coupling rest on a further run, with no atom moved. All the others leave it out.", "The hull is built from a list of measured and predicted phases of these elements, in the same method. Most of those were relaxed by a learned potential and then loosely by DFT, which in a few left the potential's cell as it was.", "In our tests the cohesive energies of 22 transition metals missed by 0.4 eV per atom on average, and a compound carries its elements' errors in proportion.", "The states at the Fermi level are averaged over about 0.1 eV.", "A label such as Mo1 counts that element's sites, in the structure's order.", "Our list of phases has no other structure of this formula, so none was compared."], "values": {"formation_energy_eV_per_atom": 0.118, "energy_above_hull_meV_per_atom": 122, "cohesive_energy_eV_per_atom": 5.7, "band_gap_eV": 0.0, "states_at_fermi_level_per_eV_per_atom": 0.79, "unenhanced_sommerfeld_coefficient_mJ_per_K2_per_mol_of_atoms": 1.85, "density_g_per_cm3": 10.48, "volume_Å3_per_atom": 16.66, "magnetic_order": "none", "formation_energy_with_spin_orbit_eV_per_atom": 0.123, "band_gap_with_spin_orbit_eV": 0.0, "states_at_fermi_level_with_spin_orbit_per_eV_per_atom": 0.77, "dimensions_of_bonding": 3, "is_polar": true, "nearest_neighbours_Å": {"Mo–Mo": 2.68, "W–Mo": 2.69, "Sc–Mo": 2.79}, "neighbours": {"Sc": "8 Mo (4 at 2.79, 2 at 2.88 and 2 at 3.17 Å), 4 W (2 at 2.91 and 2 at 3.14 Å) and 2 Sc at 3.17 Å", "W": "8 Mo (2 at 2.69, 4 at 2.80 and 2 at 3.33 Å), 4 Sc (2 at 2.91 and 2 at 3.14 Å) and 2 W at 3.17 Å", "Mo1": "6 Mo (2 at 2.68, 2 at 3.17 and 2 at 3.34 Å), 4 W (2 at 2.69 and 2 at 3.33 Å) and 4 Sc at 2.79 Å", "Mo2": "6 Mo (2 at 2.68, 2 at 3.17 and 2 at 3.34 Å), 4 W at 2.80 Å and 4 Sc (2 at 2.88 and 2 at 3.17 Å)"}, "lowest_mixture_of_other_formulas": [{"formula": "WMo", "space_group": "Pm-3m", "share_of_atoms": 0.5, "formation_energy_eV_per_atom": -0.008, "structure_is_from": "OQMD"}, {"formula": "Mo", "share_of_atoms": 0.25}, {"formula": "Sc", "share_of_atoms": 0.25}], "energy_above_that_mixture_meV_per_atom": 122}, "structure": {"cell": {"a": 3.166, "b": 4.586, "c": 9.179}, "sites": [["Sc", "2a", 0, 0, 0], ["W", "2b", 0, 0.5, 0.2335], ["Mo", "2a", 0, 0, 0.4965], ["Mo", "2b", 0, 0.5, 0.7616]], "relaxed_in": "r²SCAN", "before_relaxation": {"source": "a calculated one from the Alexandria database", "space_group": "Imm2", "cell": {"a": 3.173, "b": 4.603, "c": 9.227}, "sites": [["Sc", "2a", 0, 0, 0], ["W", "2b", 0, 0.5, 0.2345], ["Mo", "2a", 0, 0, 0.497], ["Mo", "2b", 0, 0.5, 0.7611]]}}, "notes_on_the_results": {"notes": ["The formation energy is relative to hcp Sc (ferromagnetic in r²SCAN, unlike the real metal; the moments lower that metal by about 40 meV per Sc atom), bcc W and bcc Mo.", "No lower state came from starting with parallel or opposed spins. The first, coarse run had moments, which died in the relaxation."]}, "run_times": {"relaxation_and_ground_state": ["The learned potential PET-MAD, first guess at the structure, which DFT may not use (4 atoms): 14 s on 4 vCPUs (AMD EPYC).", "r²SCAN single point, 17 runs: from 9 s (4 atoms, 480 k-points, light settings) to 49 s (8 atoms, 256 k-points, spin-polarised, light settings) on 4 vCPUs (Intel Xeon), summing to 5.6 min.", "r²SCAN single point (8 atoms, 288 k-points, spin-polarised, light settings): 17 s on 16 vCPUs (Intel Xeon).", "r²SCAN relaxation, 3 runs (4 atoms): from 14 s (512 k-points, spin-polarised, 6 steps) to 44 s (3,000 k-points, 7 steps) on 16 vCPUs, summing to 74 s.", "r²SCAN single point with band energies (4 atoms, 648 k-points, bands at 478 k-points): 25 s on 4 vCPUs (Intel Xeon).", "r²SCAN single point with density of states (4 atoms, 3,087 k-points): 19 s on 16 vCPUs (Intel Xeon).", "r²SCAN+SOC single point with density of states (4 atoms, 3,087 k-points): 41 s on 16 vCPUs (Intel Xeon).", "Together these used 65 vCPU-minutes."]}}